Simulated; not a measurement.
{"formula": "C6H6NNaO3S", "space_group": "P2_1/c", "property": "electric field gradients and quadrupole couplings", "method": {"name": "r²SCAN+rVV10", "program": "dft", "known_error": "In our tests on 74 crystals, 83 quadrupole couplings of various elements lay typically 10% from the measured ones, and within 25% four times in five, though small ones can be far off."}, "notes": ["The gradients are for atoms at rest. Vzz is the tensor's principal value of largest size. A coupling is the size of eQVzz/h, for the isotope's tabulated quadrupole moment Q (Stone, IAEA, INDC(NDS)-0833, 2021). A site's number counts its element's sites in the structure's order.", "Our tests had no ²H, and no ¹⁴N in a molecule. Where water or a CH₃, NH₃ or NH₄ group turns, a measured coupling is an average, and can be far smaller.", "The remaining notes are on the crystal's structure and ground state.", "The gap in r²SCAN+rVV10 is typically 20 to 30% too narrow, by our tests."], "caution": "Some of these results are doubtful; see the notes after them.", "values": {"sites": {"Na": {"Vzz_1e21_V_per_m2": -0.81, "asymmetry": 0.58, "Vzz_axis": "towards a neighbouring O", "isotope": "23Na", "quadrupole_coupling_size_MHz": 2.03, "highest_NQR_line_MHz": 1.07}, "C1": {"Vzz_1e21_V_per_m2": -1.5, "asymmetry": 0.59}, "C2": {"Vzz_1e21_V_per_m2": 2.62, "asymmetry": 0.94}, "C3": {"Vzz_1e21_V_per_m2": 3.12, "asymmetry": 0.24}, "C4": {"Vzz_1e21_V_per_m2": 1.82, "asymmetry": 0.48}, "C5": {"Vzz_1e21_V_per_m2": 2.13, "asymmetry": 0.18}, "C6": {"Vzz_1e21_V_per_m2": 3.24, "asymmetry": 0.1}, "O1": {"Vzz_1e21_V_per_m2": 12.6, "asymmetry": 0.16, "isotope": "17O", "quadrupole_coupling_size_MHz": 7.79, "highest_NQR_line_MHz": 2.33}, "O2": {"Vzz_1e21_V_per_m2": 12.6, "asymmetry": 0.11, "isotope": "17O", "quadrupole_coupling_size_MHz": 7.81, "highest_NQR_line_MHz": 2.34}, "O3": {"Vzz_1e21_V_per_m2": 12.3, "asymmetry": 0.14, "isotope": "17O", "quadrupole_coupling_size_MHz": 7.63, "highest_NQR_line_MHz": 2.28}, "N": {"Vzz_1e21_V_per_m2": -8.05, "asymmetry": 0.34, "isotope": "14N", "quadrupole_coupling_size_MHz": 3.98, "highest_NQR_line_MHz": 3.32}, "H1": {"Vzz_1e21_V_per_m2": 3.48, "asymmetry": 0.15, "isotope": "2H", "quadrupole_coupling_size_MHz": 0.241, "highest_NQR_line_MHz": 0.189}, "H2": {"Vzz_1e21_V_per_m2": 3.47, "asymmetry": 0.16, "isotope": "2H", "quadrupole_coupling_size_MHz": 0.239, "highest_NQR_line_MHz": 0.189}, "H3": {"Vzz_1e21_V_per_m2": 2.84, "asymmetry": 0.05, "isotope": "2H", "quadrupole_coupling_size_MHz": 0.197, "highest_NQR_line_MHz": 0.15}, "H4": {"Vzz_1e21_V_per_m2": 2.85, "asymmetry": 0.09, "isotope": "2H", "quadrupole_coupling_size_MHz": 0.197, "highest_NQR_line_MHz": 0.152}, "H5": {"Vzz_1e21_V_per_m2": 2.94, "asymmetry": 0.08, "isotope": "2H", "quadrupole_coupling_size_MHz": 0.203, "highest_NQR_line_MHz": 0.157}, "H6": {"Vzz_1e21_V_per_m2": 2.86, "asymmetry": 0.06, "isotope": "2H", "quadrupole_coupling_size_MHz": 0.198, "highest_NQR_line_MHz": 0.152}, "S": {"Vzz_1e21_V_per_m2": -1.44, "asymmetry": 0.53, "isotope": "33S", "quadrupole_coupling_size_MHz": 2.42, "highest_NQR_line_MHz": 1.26}}}, "structure": {"cell": {"a": 13.812, "b": 4.894, "c": 11.263, "beta": 98.41}, "sites": [["Na", "4e", 0.054, 0.0163, 0.134], ["C", "4e", 0.2431, 0.4999, 0.8924], ["C", "4e", 0.2557, 0.1759, 0.2969], ["C", "4e", 0.3188, 0.6688, 0.9445], ["C", "4e", 0.3456, 0.1692, 0.2533], ["C", "4e", 0.4081, 0.6682, 0.9017], ["C", "4e", 0.4204, 0.5002, 0.8051], ["O", "4e", 0.0653, 0.6667, 0.8329], ["O", "4e", 0.0888, 0.242, 0.4555], ["O", "4e", 0.1391, 0.7015, 0.043], ["N", "4e", 0.1799, 0.1629, 0.7434], ["H", "4e", 0.1373, 0.0795, 0.7999], ["H", "4e", 0.1965, 0.0245, 0.6826], ["H", "4e", 0.3061, 0.6973, 0.5174], ["H", "4e", 0.3556, 0.1982, 0.6787], ["H", "4e", 0.4673, 0.7027, 0.443], ["H", "4e", 0.4896, 0.4985, 0.7703], ["S", "4e", 0.1257, 0.5327, 0.9353]], "relaxed_in": "r²SCAN+rVV10", "starting_structure": "a measured one from the Crystallography Open Database"}, "ground_state": {"method": "r²SCAN+rVV10", "program": "dft", "energy_above_hull_meV_per_atom": 165, "magnetic_order": "none"}, "notes_on_the_results": {"notes": ["Where the asymmetry is near 1, Vzz's sign and axis say little.", "The remaining notes are on the crystal's structure and ground state.", "Its volume ends 5% smaller than in the measured structure from which it began. The calculation leaves out thermal and zero-point expansion."]}, "run_times": {"this_property": ["r²SCAN+rVV10 single point with electric field gradients (72 atoms, 60 k-points): 27 s on 16 vCPUs (AMD EPYC)."]}}